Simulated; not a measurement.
{"step": "Al(EtCp)(CH3)* → Al(EtCp)* + CH3*", "abbreviations": {"EtCp": "ethylcyclopentadienyl, C7H9"}, "face": "IrAl(110)", "about": "Part of a network of reactions for the thermal atomic layer deposition of IrAl on itself. The slab was cut from the crystal at rev-vdW-DF2's lattice (a = 3.006 Å), and is 6.5 Å thick, with its lowest 50% of atoms held and Al and Ir outermost. In rev-vdW-DF2 it had the lowest surface energy, by only 1 to 3%, of 8 endings of 5 low-index faces that aren't polar, each in its smallest cell, at chemical potentials midway between those of the film's equilibria with its two neighbouring solids. In rev-vdW-DF2's tests of this slab with Cl, CO and an adatom, a finer k-mesh than the energies' moved an energy of adsorption by up to 0.04 eV (2.2%), a wider cell (where the site was the same) by 0.02 eV (1.0%), and more held layers by 0.08 eV (4.1%), where the percentages are of those energies' mean size.", "method": "Plane-wave PAW DFT in our DFT code. rev-vdW-DF2 made the structures and vibrations, from starts that learned potentials proposed, and r²SCAN+rVV10, optB88-vdW and RPBE are single points on those structures. optB88-vdW is close kin to rev-vdW-DF2, so their agreement shows little, and RPBE has no dispersion, so it binds large fragments too weakly. A star marks what is adsorbed. Each fragment is alone in its cell on a clean face, where a film that grows is crowded and rough. Energies are electronic, with no zero-point energy unless they say so. The slab is Al32Ir32, with its lowest 32 atoms held, in a cell of 1.02 nm² by 25 Å, with a dipole correction. Its k-mesh is 2×2 shifted for structures and 3×3 for energies, which are extrapolated from a Gaussian smearing of 0.2 eV. Each energy had a search for lower electronic states. rev-vdW-DF2's also tested for a magnet, and the other methods have spin only where it found one. Wavenumbers are with the slab held still, so by the reduced mass the stretch of a bond to one of its atoms is too low, by up to about half where that atom is much the lighter. Reactants and products are each at their lowest found, and apart, from runs that aren't among those timed here. Atoms count as bonded within 1.22 times the sum of their covalent radii plus 0.1 Å, and hollows of different stacking aren't told apart.", "search": "The learned potential PET-MAD began 18 scans and 40 guesses with the bonds half made, and refined the lowest, which it also tried at 24 other places. Another learned potential climbed from 32 copies of the lowest tops. DFT tried 3 of the lowest paths, and a lower one may exist. Moves between sites and conformers are taken to be faster than the step. One calculator jumped between all these structures, which is the likely cause of any warning on its trajectory's energy.", "known_errors": ["Against 15 barriers of small molecules on Ru, Rh, Ir and NiAl, derived from measurements (three are those of functionals that match molecular beams, one of them RPBE), the mean absolute error was 0.41 eV (46% of the mean size) in rev-vdW-DF2, 0.50 (55%) in r²SCAN+rVV10, 0.35 (39%) in optB88-vdW and 0.16 (18%) in RPBE. On average rev-vdW-DF2 put the 7 from the gas 0.56 eV (77%) too low, the 5 splittings on the surface 0.29 eV (31%) too low and the 3 recombinations 0.28 eV (22%) too high. In rev-vdW-DF2, 29 differences between them of over 0.2 eV (0.87 on average) were 58% off, and 86% had the right sign. So rev-vdW-DF2 missed our pass mark (0.2 eV and 25%, with differences under 50% off and 85% right in sign). RPBE met it. Trends between faces are barely tested. No measured case had a halogen, a precursor or a large ligand, or was on Mo or a silicide.", "In all 26 whole reactions that were checked against tabulated enthalpies (of metal halides, carbonyls and RuO₄), all four methods put the way from the gaseous precursor to the film too far uphill, by a mean 1.6 to 1.9 eV a molecule (47% to 57% of the mean size). Their spread doesn't show this error, and how it's shared among the steps is unknown.", "A random 162 steps were searched again on PET-MAD alone, about three times as hard and from another seed. In rev-vdW-DF2 its top was over 0.1 eV lower (about 14% of a typical barrier) in 24, and that much higher in 11. Only 10 of the lower ones were converged saddles that lead to the products, and those were at most 0.5 eV lower.", "As a test of the program alone, VASP made r²SCAN+rVV10 single points on the same structures for 1099 steps of smaller fragments without spin. Its barriers differed from our DFT code's by a mean 0.004 eV (0.6% of their mean size), and by at most 0.03."], "outcome": "The top is a saddle that was converged on DFT's forces, with a negative curvature along its mode. DFT relaxations from its two sides gave the structures before and after it. Those could stop at 0.05 eV/Å, so either may be a shelf and no true minimum.", "reaction_energy_eV": {"rev-vdW-DF2": 0.39, "r²SCAN+rVV10": 0.52, "optB88-vdW": 0.21, "RPBE": -0.18, "range": "0.70 eV, 215% of their mean size (0.31 eV without RPBE)", "signs": "differ, but only by RPBE's"}, "in_rev-vdW-DF2": {"apart": {"Al(EtCp)(CH3)*": "Al to 2 Al and 2 Ir; C to 1 Ir (×4); C to 1 Al", "Al(EtCp)*": "Al to 2 Al and 2 Ir", "CH3*": "C to 1 Ir"}, "along_the_path": {"before": {"eV_against_the_top_on_the_structures_mesh": -0.8, "parting_Al1–C2_Å": 2.2, "bonded": "Al to 1 Al and 2 Ir; C to 1 Ir (×5)"}, "top": {"eV_against_the_top_on_the_structures_mesh": 0.0, "parting_Al1–C2_Å": 3.58, "bonded": "Al to 1 Al and 2 Ir; C to 1 Al and 2 Ir; C to 1 Ir (×4)"}, "after": {"eV_against_the_top_on_the_structures_mesh": -1.02, "parting_Al1–C2_Å": 4.65, "bonded": "Al to 1 Al and 2 Ir; C to 1 Ir (×5)"}}, "at_the_top": {"bonds_to_the_slab_Å": {"Al1–Ir(s)": [2.38, 2.58], "Al1–Al(s)": [2.55], "C2–Al(s)": [2.33], "C2–Ir(s)": [2.36, 2.45], "C13–Ir(s)": [2.31], "C16–Ir(s)": [2.24], "C18–Ir(s)": [2.19], "C20–Ir(s)": [2.21]}, "own_bonds_Å": {"C6–C10": 1.52, "C10–C13": 1.52, "Al1–C14": 2.08, "C13–C14": 1.54, "C14–C16": 1.53, "C16–C18": 1.45, "C13–C20": 1.45, "C18–C20": 1.51}, "bader_charge_e": 0.2, "bader_charges_e": {"Al1": 1.63, "C2": -0.47, "C6": 0.01, "C10": 0.06, "C13": -0.09, "C14": -0.61, "C16": -0.13, "C18": -0.14, "C20": -0.15}, "work_function_eV": {"clean": 5.22, "with_it": 3.69}, "d_band_centre_of_the_bonded_atoms_when_clean_eV": -1.69, "largest_move_of_a_slab_atom_Å": 0.33, "wavenumbers_cm-1": "142i 93 116 145 159 168 179 205 232 266 269 281 305 365 367 375 424 454 485 555 595 611 639 732 753 810 858 871 915 934 960 968 996 1026 1037 1060 1093 1148 1170 1177 1249 1259 1265 1280 1318 1337 1353 1392 1425 1434 1444 2547 2829 2865 2876 2887 2913 2963 2995 2999 3035 3046 3053"}}, "doubts": ["Some of these results are doubtful; see the notes after them."], "notes_on_the_results": {"doubts": ["Al(EtCp)(CH3)* has a ring that lies on the slab, and holds its Al by only one carbon, so it's well on the way to splitting."]}, "run_times": ["a search for a fragment's poses with the learned potential PET-MAD (85 atoms): 688 s on 16 vCPUs (AMD EPYC).", "a search for a step's saddles with the learned potential PET-MAD (85 atoms): 2,321 s on 16 vCPUs (AMD EPYC).", "rev-vdW-DF2 search for a saddle and its ends in our DFT code, with the learned potential PET-MAD choosing the steps, 2 runs (85 atoms): 914 to 1,337 s each on 16 vCPUs (AMD EPYC, Intel Xeon).", "rev-vdW-DF2 relaxation of a slab in our DFT code (64 atoms): 18 s on 16 vCPUs (AMD EPYC).", "rev-vdW-DF2 single point on a slab in our DFT code, with a search for lower electronic states, 3 runs (64 to 85 atoms): 13 to 177 s each on 16 vCPUs (AMD EPYC).", "r²SCAN+rVV10 single point on a slab in our DFT code, with a search for lower electronic states, 2 runs (64 to 85 atoms): 79 to 138 s each on 16 vCPUs (AMD EPYC).", "optB88-vdW single point on a slab in our DFT code, with a search for lower electronic states, 2 runs (64 to 85 atoms): 30 to 41 s each on 16 vCPUs (AMD EPYC).", "RPBE single point on a slab in our DFT code, with a search for lower electronic states, 2 runs (64 to 85 atoms): 19 to 25 s each on 16 vCPUs (AMD EPYC).", "searches for saddles and their ends with a learned potential, and not DFT (85 atoms): 11 s on one shared H100.", "rev-vdW-DF2 force constants of an adsorbate by finite differences in our DFT code, 4 runs (85 atoms): 343 to 918 s each on 16 vCPUs (AMD EPYC, Intel Xeon)."]}